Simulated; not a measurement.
{"formula": "GeO2", "space_group": "P3_121", "property": "relaxed structure and ground state", "method": {"name": "revPBE+D3", "program": "dft", "in_general": "The crystal is relaxed with density functional theory in a plane-wave PAW code, using revPBE+D3, with spin. That is revPBE, a GGA functional, with the D3(BJ) correction for dispersion forces. DFT starts from a learned potential's guess (PET-MAD or PET-OMat) where that lies near the starting structure, and from the starting structure too where the guess goes far. A few collinear magnetic orders are tried wherever a moment survives, and the relaxation keeps the starting symmetry unless such an order lowers it. All this is at 0 K, for perfectly ordered crystals, without zero-point energy, spin–orbit coupling or a Hubbard U."}, "values": {"volume_Å3_per_atom": 13.63, "density_g_per_cm3": 4.25, "formation_energy_eV_per_atom": -1.539, "band_gap_eV": 3.35, "least_direct_gap_eV": 3.4, "magnetic_order": "none"}, "structure": {"cell": {"a": 4.974, "c": 5.727}, "sites": [["Ge", "3a", 0.4481, 0, "1/3"], ["O", "6c", 0.081, 0.6918, 0.4192]], "relaxed_in": "revPBE+D3", "starting_structure": "a measured one from the Crystallography Open Database", "before_relaxation": {"space_group": "P3_121", "cell": {"a": 4.989, "c": 5.653}, "sites": [["Ge", "3a", 0.4512, 0, "1/3"], ["O", "6c", 0.0952, 0.6978, 0.4238]]}}, "measured": ["Measured at 298 K: a = 4.989 Å and c = 5.653 Å (Lignie et al., Journal of Applied Crystallography, 2012; COD 2300365). The relaxed volume is 0.7% larger. In the measured cell, the relaxed fractional coordinates put every atom within 0.07 Å of its measured place."], "notes_on_the_results": {"notes": ["Relaxed GeO₂: space group P3_121, 9 atoms in the primitive cell, 13.63 Å³ per atom, 4.25 g/cm³", "Neighbours: Ge has 4 O (2 at 1.77 and 2 at 1.78 Å) [GeO₄ tetrahedron, angles 105 to 115°]. O has 2 Ge at 1.77 and 1.78 Å (127° apart). The shortest Ge–Ge distance is 3.17 Å.", "Formation energy: −1.539 eV per atom, from Ge (space group Fd-3m) and O₂ molecules.", "Magnetism: no moments survive from a start with parallel spins.", "Band gap (revPBE+D3): 3.35 eV, indirect, from a point near k = (0.25, 0.25, 0) to Γ. The least direct gap is 3.40 eV, at Γ. Here k is in the reciprocal axes of the conventional cell."]}, "run_times": {"this_calculation": ["revPBE+D3 single point, 2 runs (9 atoms): 6 s (448 k-points) and 7 s (100 k-points, spin-polarised) on 4 vCPUs (AMD EPYC).", "revPBE+D3 relaxation (9 atoms, 100 k-points, 8 steps): 8 s on 4 vCPUs (AMD EPYC).", "revPBE+D3 single point with band energies, 2 runs (9 atoms, 100 k-points): 6 s (bands at 36 k-points) and 8 s (bands at 85 k-points) on 4 vCPUs (AMD EPYC).", "s-dftd3, D3 dispersion energies at several volumes (9 atoms): 1 s on 4 vCPUs (AMD EPYC).", "Together these used 2.4 vCPU-minutes."]}}